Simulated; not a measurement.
{"formula": "Y2Co2Al", "space_group": "Immm", "property": "magnetocrystalline anisotropy and orbital moments", "method": {"name": "r²SCAN with spin–orbit coupling, in the projected form, by second variation, summed by tetrahedra", "program": "dft", "known_error": "On 20 ferromagnetic metals in our tests, given their measured structures and orders, it had the measured easy direction for 16 and the anisotropy constant within a factor of two for 10, but another order can reverse its sign. r²SCAN has no unique form for spins that can tilt. On 60 random magnets with small cells, in the DFT code but with smearing, older PAW data and coarser k-meshes, the spin–orbit part in its multicollinear form, which we trust less, differed from the projected form's by a median of 21%, and had the other sign for 6. In the projected form, second variation came within 10% of self-consistent runs for 56 of the 58 of those that had both."}, "notes": ["These values belong to the calculated collinear order, which may well not be the real one, and another order would have others.", "The anisotropy field is 2K/M, the magnetic hardness is √(K/μ₀M²), and the bound on the energy product is for a coercivity as large as that field.", "The anisotropy is for 0 K, and includes the dipolar energy. We haven't tested the orbital moments against measurements.", "The remaining notes are on the crystal's structure and ground state.", "r²SCAN puts the magnetic metals Cr, Fe and Co too low in energy beside many of their compounds, so one that has been made can seem unstable, most of all where that element is among its competing phases.", "r²SCAN can give a metal moments that are too large, or that the real one lacks, and can choose the wrong order."], "caution": "The crystal's structure or ground state is in some doubt; see the notes after the results.", "values": {"anisotropy_constant_MJ_per_m3": 0.2, "anisotropy_energy_meV_per_magnetic_atom": 0.06, "easy_axis": "c", "hard_axis": "b", "direction_is_clear_of_the_k_point_error": true, "anisotropy_field_T": 1.8, "magnetic_hardness_parameter": 1.81, "bound_on_the_energy_product_kJ_per_m3": 15, "spin_magnetisation_T": 0.28, "orbital_moments_μB": {"spins along c": {"Y": -0.002, "Co": 0.075, "Al": -0.004}, "spins along a": {"Y": -0.003, "Co": 0.078, "Al": 0.002}}}, "structure": {"cell": {"a": 4.267, "b": 5.098, "c": 8.788}, "sites": [["Y", "4i", 0, 0, 0.3042], ["Co", "4g", 0, 0.2652, 0], ["Al", "2b", 0, 0.5, 0.5]], "relaxed_in": "r²SCAN", "starting_structure": "a calculated one, made by putting other elements into a structure from the Materials Project or the Crystallography Open Database and relaxing it with the learned potential PET-OMat"}, "ground_state": {"method": "r²SCAN", "program": "dft", "energy_above_hull_meV_per_atom": 8, "magnetic_order": "ferromagnetic", "kind_of_order_is_decided_in_this_method": false}, "notes_on_the_results": {"notes": ["Spin–orbit coupling is added to the collinear state by second variation. In r²SCAN the spin moments within atomic spheres are Y −0.10, Co 1.49 μB.", "The easiest direction is c. Spins along a cost 0.060 meV per magnetic atom more, and along b, the hardest, 0.121. The barrier between the first two is K = 0.202 MJ/m³, to within about 0.009 from the k-points and how they are summed.", "In meV per magnetic atom, the energy along a less that along c is made of +0.064 from spin–orbit coupling in second variation with smearing, −0.003 from removing the smearing and −0.001 from the dipolar fields between the atoms (without a sample's shape). Half the change in each element's spin–orbit energy is Y −0.025, Co +0.087, Al +0.002. That splits what two elements cause together equally between them, and would add up to the first part if second order were exact.", "Orbital moments are means over a site's atoms, projected on orthogonalised (Löwdin) atomic orbitals, in second variation, and positive where parallel to the atom's spin.", "The dipolar part is summed over the spin density of the run without spin–orbit coupling. It leaves out each atom's field on itself, taking an atom to be all the points that lie nearest to it. With touching spheres as the atoms, it would be −0.003 meV per magnetic atom, in place of −0.001.", "In its projected form, r²SCAN sees the spin density only along the direction that is being tested, so a tilt of the spins away from that direction has no exchange field.", "The finest k-mesh has 3,456 points. The directions' energies are summed on it by tetrahedra, which have no smearing but converge more slowly with the k-mesh. The density, the spin and orbital moments and the elements' shares have a Gaussian smearing of 0.1 eV. The PAW data and the cutoff, of 561 eV, are the defaults of the DFT code.", "The remaining notes are on the crystal's structure and ground state.", "The magnetic order is undecided, since the lowest states are too close to rank with confidence."]}, "run_times": {"this_property": ["r²SCAN single point (5 atoms, 432 k-points, spin-polarised): 23 s on 4 vCPUs (Intel Xeon).", "NumPy and SciPy, dipolar sum over the spin density: 4 s on 4 vCPUs (Intel Xeon).", "r²SCAN single point with force-theorem magnetic anisotropy, continued from the converged state (5 atoms, 432 k-points, 3,456-point k-mesh for the non-self-consistent bands, spin-polarised): 2.6 min on 4 vCPUs (Intel Xeon).", "Together these used 12 vCPU-minutes."]}}